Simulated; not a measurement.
{"formula": "Cs2Mn(SO4)2·6H2O", "space_group": "P2_1/c", "property": "refractive index and optical absorption", "method": {"name": "r²SCAN+U by independent particles, moved to HSE06's gap, without excitons, local fields, phonons or spin–orbit coupling", "program": "dft", "known_error": "We have no test on magnets, and in our tests on 54 other crystals with direct gaps over 1.2 eV, it missed the refractive index measured below the gap by 3% on average."}, "notes": ["In a magnet one shift for all transitions is crude, and those within an ion's own shell, which colour many such crystals, are missing.", "The onsets share the error of HSE06's gap. We have no test on such salts of divalent manganese, and in our tests on ten ionic halides without moments, to which it gave 4 to 6 eV, HSE06 was 1.1 to 2.6 eV narrower than the measured band gap.", "The remaining notes are on the crystal's structure and ground state.", "In our tests on oxides of divalent Mn or Ni, the gap in r²SCAN with a U was mostly too narrow, by up to 1.8 eV.", "r²SCAN+U can choose the wrong magnetic order, or give one to a crystal that really has none."], "caution": "The crystal's structure or ground state is in some doubt; see the notes after the results.", "structure": {"cell": {"a": 6.389, "b": 12.954, "c": 9.385, "beta": 107.09}, "sites": [["Cs", "4e", 0.3546, 0.1439, 0.6327], ["Mn", "2a", 0, 0, 0], ["H", "4e", 0.025, 0.6869, 0.6576], ["H", "4e", 0.0796, 0.6012, 0.7814], ["H", "4e", 0.0897, 0.1314, 0.2425], ["H", "4e", 0.3209, 0.1026, 0.2188], ["H", "4e", 0.3182, 0.6439, 0.5206], ["H", "4e", 0.3444, 0.5659, 0.4015], ["S", "4e", 0.2615, 0.6442, 0.1023], ["O", "4e", 0.0008, 0.1139, 0.8237], ["O", "4e", 0.0614, 0.681, 0.1374], ["O", "4e", 0.1647, 0.1148, 0.1682], ["O", "4e", 0.2012, 0.5783, 0.968], ["O", "4e", 0.3041, 0.5702, 0.4944], ["O", "4e", 0.3983, 0.5825, 0.2299], ["O", "4e", 0.3917, 0.7339, 0.0797]], "relaxed_in": "r²SCAN+U (U = 1.7 eV on Mn)", "starting_structure": "a measured one from the Crystallography Open Database"}, "values": {"refractive_index_at_long_wavelengths": 1.52, "electronic_permittivity": 2.3, "refractive_index_at_589_nm": 1.53, "refractive_index_at_589_nm_by_polarisation": {"at 31° from a": 1.52, "along b": 1.53, "at 14° from c": 1.53}, "birefringence_at_long_wavelengths": 0.011, "birefringence_at_589_nm": 0.011, "abbe_number": 77, "onset_of_direct_absorption_at_1_per_μm_eV": 7.3, "onset_above_band_gap_eV": 1.88, "onset_of_direct_absorption_at_10_per_μm_eV": 8.73, "direct_absorption_at_589_nm_per_μm": 0, "efficiency_of_an_ideal_solar_cell_0.5_μm_thick_by_direct_absorption_percent": 0.0}, "measured": ["Measured: refractive index 1.5066 (single crystal, at 434 nm, middle principal value).", "Measured: refractive index 1.4946 (Tutton salt, single crystal, at 589.3 nm, least principal value, 298 K, prism method).", "Measured: refractive index 1.5025 (Tutton salt, single crystal, at 589.3 nm, greatest principal value, 298 K, prism method).", "Measured: refractive index 1.4946 (Tutton's salt, at 589 nm, least principal value).", "Measured: refractive index 1.494 (single crystal, at 656 nm, middle principal value).", "Measured: refractive index 1.4966 (Tutton salt, single crystal, at 589.3 nm, middle principal value, 298 K, prism method).", "Measured: size of the birefringence 0.0079 (monoclinic Tutton's salt, single crystal, at 589 nm)."], "ground_state": {"method": "r²SCAN+U", "program": "dft", "energy_above_hull_meV_per_atom": 0, "magnetic_order": "ferromagnetic", "kind_of_order_is_decided_in_this_method": false}, "notes_on_the_results": {"notes": ["Every transition is moved up by 1.11 eV, which makes the least direct gap 5.44 eV, as in HSE06. The band gap in HSE06 is 5.42 eV, and without phonons nothing is absorbed between the two.", "The transition across r²SCAN+U's least direct gap, at Γ, is forbidden or nearly so: its Kane energy 2|p|²/m is under 0.01 eV. The first transition at that point whose mean Kane energy is 1 eV or more lies 2.88 eV higher.", "Direct absorption that is under 1 per μm, but can still matter in a thick piece, begins at the least direct gap of 5.44 eV.", "Some polarisation reaches 1 per μm at 7.23 eV, and at 7.41 eV all of them do, a spread of 0.18 eV. The first polarisation lies at 32° from c and the last at 31° from c, 63° apart.", "Up to 12 eV, the mean ε₂, smoothed by 0.1 eV, has a peak of 2.3 at 11.4 eV.", "The remaining notes are on the crystal's structure and ground state.", "The magnetic order is undecided, since the lowest states are too close to rank with confidence.", "The gap depends on the order: in r²SCAN+U and on the same k-points, another state, with opposed spins and no net moment, has a gap that is 0.07 eV wider."]}, "run_times": {"this_property": ["HSE06 single point with band energies (62 atoms, 8 k-points, bands at 4 k-points, spin-polarised): 54 s on 32 vCPUs (AMD EPYC).", "r²SCAN+U single point with independent-particle optics (62 atoms, 63 k-points, 323 bands, k·p interpolation between the k-points, spin-polarised): 4.1 min on 16 vCPUs (AMD EPYC).", "r²SCAN+U single point with independent-particle optics (62 atoms, 63 k-points, 1 k-point for the optics, 110 empty bands, spin-polarised): 1.9 min on 16 vCPUs (AMD EPYC).", "Together these used 2.1 vCPU-hours."]}}